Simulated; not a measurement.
{"formula": "ScHf4In5", "space_group": "P4/mmm", "property": "magnetic moments under pressure", "method": {"name": "r²SCAN, from cells of slightly less and more volume with the shape and atoms relaxed, at 0 K", "program": "dft", "known_error": "In our tests of r²SCAN on three strongly magnetic metals, the net moment's fall with pressure was within 12% of the measured one in two of them, but three times too small in YFe₂, and in 29 crystals whose d ln m/d ln V was 1 or more, another meta-GGA found no magnetic order in half, and typically differed by a factor of two in the rest."}, "notes": ["The values leave out spin–orbit coupling.", "The remaining notes are on the crystal's structure and ground state.", "r²SCAN can give a metal moments that are too large, or that the real one lacks, and can choose the wrong order."], "caution": "The crystal's structure or ground state is in some doubt; see the notes after the results.", "structure": {"cell": {"a": 3.112, "c": 22.193}, "sites": [["Sc", "1a", 0, 0, 0], ["Hf", "2g", 0, 0, 0.2013], ["Hf", "2g", 0, 0, 0.4001], ["In", "1d", 0.5, 0.5, 0.5], ["In", "2h", 0.5, 0.5, 0.101], ["In", "2h", 0.5, 0.5, 0.3007]], "relaxed_in": "r²SCAN", "starting_structure": "a calculated one from the Alexandria database"}, "values": {"log_moment_slope_with_log_volume": 0.96, "hydrostatic_bulk_modulus_GPa": 98.5}, "ground_state": {"method": "r²SCAN", "program": "dft", "energy_above_hull_meV_per_atom": 0, "magnetic_order": "ferromagnetic", "kind_of_order_is_decided_in_this_method": false}, "notes_on_the_results": {"notes": ["With 2% less and more volume (steps of 0.02 in ln V), and the shape and atoms relaxed, in the same magnetic order, the pressure changes by +2.06 and −1.88 GPa, which is a bulk modulus of 98.5 GPa. Each 1% of volume changes a by 0.32% and c by 0.36%.", "The integral of the spin density's size, which is 0.07 μB per atom, changes by −1.95% when squeezed and by +1.88% when stretched, so d ln m/d ln V is 0.96. The net moment changes by −0.006 and +0.010 μB per formula unit.", "The remaining notes are on the crystal's structure and ground state.", "The magnetic order is undecided, since the lowest states are too close to rank with confidence."]}, "run_times": {"this_property": ["r²SCAN relaxation in a fixed cell, 7 runs (10 atoms, 484 k-points, spin-polarised): from 21 s to 48 s (both of those: 3 steps) on 16 vCPUs, summing to 4.0 min."]}}